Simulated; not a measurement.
{"formula": "C7H9FO3", "space_group": "P2_12_12_1", "property": "relaxed structure and formation energy", "method": {"name": "r²SCAN+rVV10", "program": "dft", "known_error": "On molecular and organic crystals with hydrogen in our tests, none with a Hubbard U, it put 14 formation energies 0.1 eV per atom below their measured enthalpies, and made volumes 5% too small, on average. Its competing phases and elements may have used any of our builds. Put on one zero, their energies agreed within 0.13 meV per atom in nine of ten, but about one magnetic run in fifty ended in another state."}, "notes": ["The hull is built from a list of measured and predicted phases of these elements, in the same method. Most of those were relaxed by a learned potential and then loosely by DFT, which in a few left the potential's cell as it was.", "The formation energy leaves out zero-point energy, which matters with so much hydrogen.", "The cohesive energy is relative to free atoms, and not to free molecules.", "An organic compound can lie far above the hull and still keep, since its bonds change only over high barriers.", "The groups are judged by their atoms' distances, and leave out bonds to metals.", "A label such as C1 counts that element's sites, in the structure's order.", "The formation energy is relative to graphite, H₂ molecules, O₂ molecules and F₂ molecules.", "Our list of phases has no other structure of this formula, so none was compared.", "In a crystal of molecules, the gap in r²SCAN+rVV10 was typically 35 to 45% narrower than by G₀W₀ in our tests."], "structure": {"cell": {"a": 4.435, "b": 10.518, "c": 15.406}, "sites": [["C", "4a", 0.1003, 0.1186, 0.4105], ["C", "4a", 0.1008, 0.1338, 0.2504], ["C", "4a", 0.174, 0.2054, 0.3333], ["C", "4a", 0.1726, 0.0563, 0.824], ["C", "4a", 0.2087, 0.9849, 0.7447], ["C", "4a", 0.1837, 0.0791, 0.9841], ["C", "4a", 0.2534, 0.9915, 0.4027], ["H", "4a", -0.0055, 0.6705, 0.8331], ["H", "4a", 0.0106, 0.2321, 0.5075], ["H", "4a", 0.0343, 0.291, 0.3375], ["H", "4a", 0.017, 0.028, 0.0232], ["H", "4a", 0.1173, 0.9173, 0.5259], ["H", "4a", 0.1379, 0.6068, 0.2495], ["H", "4a", 0.0666, 0.149, 0.8187], ["H", "4a", 0.1446, 0.6014, 0.0901], ["H", "4a", 0.1017, 0.1748, 0.9707], ["O", "4a", 0.0172, 0.7637, 0.8349], ["O", "4a", 0.0925, 0.0164, 0.6752], ["O", "4a", 0.182, 0.1783, 0.4895], ["F", "4a", 0.1501, 0.2104, 0.1784]], "relaxed_in": "r²SCAN+rVV10", "before_relaxation": {"source": "a measured one from the Crystallography Open Database", "space_group": "P2_12_12_1", "cell": {"a": 4.641, "b": 10.535, "c": 15.936}, "sites": [["C", "4a", 0.093, 0.121, 0.4133], ["C", "4a", 0.1013, 0.1323, 0.26], ["C", "4a", 0.1639, 0.2037, 0.339], ["C", "4a", 0.1856, 0.054, 0.8336], ["C", "4a", 0.215, 0.9859, 0.7564], ["C", "4a", 0.2226, 0.0783, 0.9877], ["C", "4a", 0.2344, 0.9928, 0.4076], ["H", "4a", 0.017, 0.6902, 0.8315], ["H", "4a", 0.0387, 0.2188, 0.5088], ["H", "4a", 0.0487, 0.2816, 0.3409], ["H", "4a", 0.0892, 0.033, 0.0227], ["H", "4a", 0.0963, 0.9135, 0.5163], ["H", "4a", 0.102, 0.607, 0.2397], ["H", "4a", 0.1066, 0.1351, 0.832], ["H", "4a", 0.1162, 0.6084, 0.0853], ["H", "4a", 0.1471, 0.1612, 0.9757], ["O", "4a", 0.0386, 0.7659, 0.8416], ["O", "4a", 0.1033, 0.0189, 0.6912], ["O", "4a", 0.1767, 0.1807, 0.4889], ["F", "4a", 0.1508, 0.207, 0.1908]]}}, "values": {"formation_energy_eV_per_atom": -0.453, "energy_above_hull_meV_per_atom": 240, "cohesive_energy_eV_per_atom": 4.67, "band_gap_eV": 3.48, "gap_is_direct": false, "least_direct_gap_eV": 3.54, "density_g_per_cm3": 1.48, "volume_Å3_per_atom": 8.98, "magnetic_order": "none", "covalent_groups_of_non_metals_per_formula_unit": {"C7H9FO3": 1}, "dimensions_of_bonding": 0, "is_polar": false, "nearest_neighbours_Å": {"H–O": 0.99, "C–H": 1.08, "C–O": 1.23, "C–C": 1.35, "C–F": 1.39}, "neighbours": {"C1 and C3": "1 H at 1.09 to 1.10 Å, 1 O at 1.41 to 1.42 Å and 2 C at 1.50 to 1.53 Å", "C2": "1 H at 1.10 Å, 1 F at 1.39 Å and 2 C at 1.51 and 1.52 Å", "C4": "1 H at 1.08 Å and 2 C at 1.35 and 1.44 Å (C–C–C 123°)", "C5": "1 O at 1.23 Å and 2 C at 1.44 and 1.51 Å", "C6": "3 H (2 at 1.09 and 1 at 1.10 Å) and 1 C at 1.48 Å", "C7": "3 C (1 at 1.35, 1 at 1.48 and 1 at 1.50 Å)", "H1 and H2": "1 O at 0.99 Å, facing 1 O at 1.67 to 1.74 Å (O–H···O 165 to 172°)", "H3, H4, H5, H6, H7, H8 and H9": "1 C at 1.08 to 1.10 Å", "O1 and O3": "1 H at 0.99 Å and 1 C at 1.41 to 1.42 Å", "O2": "1 C at 1.23 Å", "F": "1 C at 1.39 Å"}, "lowest_mixture_of_other_formulas": [{"formula": "C", "share_of_atoms": 0.325}, {"formula": "H2O", "space_group": "R-3", "share_of_atoms": 0.3, "formation_energy_eV_per_atom": -1.067, "structure_is_from": "the Materials Project"}, {"formula": "(H3O)F", "space_group": "Pnma", "share_of_atoms": 0.25, "formation_energy_eV_per_atom": -1.363, "structure_is_from": "the Materials Project"}, {"formula": "CH4", "space_group": "I-43m", "share_of_atoms": 0.125, "formation_energy_eV_per_atom": -0.258, "structure_is_from": "the Materials Project"}], "energy_above_that_mixture_meV_per_atom": 240}, "measured": ["Measured at 298 K: a = 4.641 Å, b = 10.535 Å and c = 15.936 Å (Boyd et al., Organic & biomolecular chemistry, 2012; COD 7152453). The relaxed volume is 7.8% smaller. In the measured cell, the relaxed fractional coordinates put every atom but H within 0.27 Å of its measured place, and every H within 0.34 Å. A measured place of H is often rough, above all where it was found with X-rays, which hardly see H and put it too near the atom that it is bonded to."], "notes_on_the_results": {"notes": ["DFT reaches this structure both by itself and after a learned potential has taken the relaxation's first steps. No distortion of lower symmetry was looked for, except any that an order of spins or orbitals brings, so the crystal may be unstable against one.", "Its volume ends 8% smaller than in the measured structure from which it began. The calculation leaves out thermal and zero-point expansion.", "The strongest bonds, judged by their lengths, form separate C₇H₉O₃F groups, and the shortest contact between those is H–O at 1.67 Å. Between atoms other than H it is O–O at 2.65 Å.", "No moments survive from a start with parallel spins.", "The band gap is indirect, from the zone-boundary point k = (0.5, 0.5, 0) to Γ. The least direct gap lies at Γ. Here k is in the reciprocal axes of the conventional cell."]}, "run_times": {"relaxation_and_ground_state": ["The learned potential PET-MAD, first guess at the structure, which DFT may not use (80 atoms): 43 s on 4 vCPUs (AMD EPYC).", "r²SCAN+rVV10 single point, 2 runs (80 atoms, 16 k-points, spin-polarised): 17 to 47 s each on 16 vCPUs.", "r²SCAN+rVV10 relaxation, 4 runs (80 atoms): from 32 s (12 k-points, 5 steps) to 70 s (16 k-points, 16 steps) on 16 vCPUs (Intel Xeon), summing to 3.6 min.", "r²SCAN+rVV10 single point with band energies, 2 runs (80 atoms, 16 k-points): 30 s (bands at 15 k-points) and 62 s (bands at 37 k-points) on 16 vCPUs (Intel Xeon).", "Together these used 1.7 vCPU-hours."]}}